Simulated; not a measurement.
{"material": "P4₂/mnm CrO₂(100) on Pnnm PtGe₂(110)", "family": "joints between two conductors", "design": {"substrate": "PtGe2", "film": "CrO2", "fit": 1}, "method": "One abrupt interface between two stoichiometric slabs in vacuum, at 0 K, with the film strained to the substrate. Indices are on the axes of each space group's standard setting. Each crystal was relaxed beforehand in r²SCAN+rVV10 in VASP. The learned potential PET-MAD ranked its faces and endings, and with D3 chose the arrangement, and but for magnetic metals and some other magnets set the film's thinning and inner displacements and each slab's far face, which DFT holds as they are. r²SCAN+rVV10 in our DFT code (PAW, 480 eV, dipole correction) relaxed up to 6 Å on each side of the interface, and the same atoms of each slab alone, for up to three pairs of endings. The values are those of the pair with the highest work of separation less the cost of its two cuts, which is the potential's less what the bare slabs gain in DFT.", "check_against_measurements": {"summary": "The works were compared with published values for 30 pairs. The 6 pairs of solid elements, whose values rest on estimated surface energies, were 0.27 J/m² off (root mean square), but the 24 of a metal on a carbide, nitride or boride, mostly measured as liquid drops and then raised by 28% (the median by which the solid metals' calculated surface energies exceed their liquids' measured surface tensions), were 1.3 J/m² too high on average, and their differences hardly beat predicting none (1.15 against 1.26 J/m²). The work functions of 41 faces, nearly all of elements, were 0.31 eV off, and 0.11 eV too low on average. Works between other compounds, and the distance, are unchecked. About a fifth of the library was added after this comparison: most of its magnets, ordered alloys and semimetals, every crystal of over 24 atoms, and those with Pr, Nd or a noble gas.", "properties": {"work of separation": {"bar": "missed, with an error in a change of 1.18 J/m², against a bar of 0.45 and 1.44 for predicting no change", "least_change_taken_as_resolved": "1.45 J/m²"}, "contact potential": {"bar": "missed, with an error in a change of 0.41 eV, against a bar of 0.30 and 0.82 for predicting no change", "least_change_taken_as_resolved": "0.45 eV"}}}, "warnings": ["r²SCAN often makes a magnetic metal's moments too large, as it may CrO₂'s.", "Nothing tests how far the two crystals would react in time, or whether this interface could be grown. Other faces, endings or oxygen contents can give very different values."], "substrate": {"formula": "PtGe2", "space_group": "Pnnm", "lattice_lengths_A": [5.759, 6.216, 2.939], "face": "(110)", "cells_in_the_ending": 1, "outer_planes_before_relaxing": "Ge, Ge at 1.1 Å, Pt₂ at 1.9 Å, Ge at 2.8 Å", "on_the_relaxed_bare_face": "each element's outermost atom lies at a depth of 0.0 Å for Ge and 1.4 Å for Pt", "bare_work_function_eV": 4.48}, "film": {"formula": "CrO2", "space_group": "P4_2/mnm", "lattice_lengths_A": [4.406, 4.406, 2.914], "face": "(100)", "cells_in_the_ending": 1, "outer_planes_before_relaxing": "O, Cr at 0.9 Å, O at 1.7 Å, O at 2.2 Å", "on_the_relaxed_bare_face": "each element's outermost atom lies at a depth of 0.0 Å for O and 0.9 Å for Cr", "note": "The lattice lengths are the unstrained crystal's, and the bare levels the strained film's.", "bare_work_function_eV": 6.4}, "fit": "2 cells of CrO₂(100) on 1 of PtGe₂(110), with [001] along [001], in 24.9 Å² and 54 atoms; the film is strained by +0.8% and −3.9% in the plane and +1.7% along its normal", "values": {"work_of_separation_J_per_m2": 2.06, "shortest_distance_across_A": 1.83, "contact_potential_eV": 1.92}, "standard_errors": {}, "definitions": {"work_of_separation_J_per_m2": "The energy to part the interface into two relaxed slabs, with the film still strained.", "shortest_distance_across_A": "The shortest distance between an atom of the substrate and one of the film.", "contact_potential_eV": "The film's work function less the substrate's, on the bare faces that join."}, "search": ["the learned potential PET-MAD, with D3's dispersion, relaxed 32 placings, and has a work of separation of 1.10 J/m² for this one", "PtGe₂ ends, before relaxing and in one cell of its face, in Ge, Ge at 1.1 Å, Pt₂ at 1.9 Å, Ge at 2.8 Å", "CrO₂ ends, before relaxing and in one cell of its face, in O, Cr at 0.9 Å, O at 1.7 Å, O at 2.2 Å", "the potential has no spin, and was given V in place of Cr", "in the search, magnetic CrO₂ kept its bulk's structure throughout"], "other_endings": [], "bonding": "shortest distance across 1.83 Å (O–Ge, the film's atom first); contacts within 1.17 times their covalent radii and 0.7 Å of both atoms' shortest: O–Ge 8.0 per nm² at 1.83 Å", "magnetism": ["bulk CrO₂ is ferromagnetic, with 2.3 µB on Cr and 2.0 µB for each formula unit, which came lowest from 7 collinear starts in VASP's r²SCAN before it was relaxed, by 91 meV for each magnetic atom; longer and non-collinear orders weren't tried, and the real crystal's may differ", "in our DFT code's spheres, which differ from VASP's, its magnetic atoms nearest the interface have 2.0 to 2.1 µB on Cr, against 1.6 µB on Cr at the bare face; inside the slab they have 1.8 µB on Cr", "with spins started as in the bulk, the joined cell has 25.6 µB, and its parts 24.0"], "moments_of_the_structures_atoms_bohr_magnetons": [0.0, -0.0, 0.0, -0.0, 0.0, 0.0, 0.0, 0.0, -0.0, -0.0, 0.0, -0.0, 0.0, 0.0, 0.0, -0.01, 0.0, -0.01, -0.28, 1.91, -0.1, -0.1, 1.83, -0.12, -0.11, 1.83, -0.1, -0.09, 1.82, -0.09, -0.1, 1.92, -0.06, -0.09, 2.07, -0.0, -0.28, 1.91, -0.1, -0.1, 1.83, -0.12, -0.11, 1.83, -0.1, -0.1, 1.82, -0.1, -0.09, 1.86, -0.09, -0.05, 2.04, 0.01], "structure": {"cell_A": [[2.939, 0.0, 0.0], [0.0, 8.474, 0.0], [0.0, 0.0, 40.32]], "symbols": "Ge Ge Pt Pt Ge Ge Ge Ge Pt Pt Ge Ge Ge Ge Pt Pt Ge Ge O Cr O O Cr O O Cr O O Cr O O Cr O O Cr O O Cr O O Cr O O Cr O O Cr O O Cr O O Cr O", "substrate_atoms": 18, "positions_from_the_learned_potential_A": [[0.0, 5.33, 7.39], [1.47, 1.19, 8.13], [2.94, 7.73, 8.81], [1.47, 3.56, 8.81], [1.47, 5.91, 9.76], [0.0, 2.86, 10.73], [0.0, 0.4, 11.06], [1.47, 5.8, 12.23], [0.0, 3.91, 13.01], [1.47, 8.15, 13.01], [1.46, 2.02, 13.91], [2.93, 7.45, 14.97], [0.03, 4.98, 15.25], [1.42, 1.92, 16.41], [2.83, 0.05, 17.26], [1.51, 4.29, 17.16], [1.32, 6.66, 18.05], [0.29, 3.78, 19.18], [2.45, 4.28, 32.93], [0.99, 3.45, 32.05], [2.45, 2.61, 31.16], [0.99, 4.73, 30.69], [2.45, 5.57, 29.81], [0.99, 2.17, 28.92], [2.45, 4.28, 28.45], [0.99, 3.45, 27.57], [2.45, 2.61, 26.68], [0.99, 4.73, 26.21], [2.45, 5.57, 25.33], [0.99, 2.17, 24.45], [2.45, 4.28, 23.97], [0.99, 3.45, 23.09], [2.45, 2.61, 22.21], [0.99, 4.73, 21.73], [2.45, 5.57, 20.85], [0.99, 2.17, 19.97], [2.45, 0.05, 32.93], [0.99, 7.69, 32.05], [2.45, 6.85, 31.16], [0.99, 0.49, 30.69], [2.45, 1.33, 29.81], [0.99, 6.4, 28.92], [2.45, 0.05, 28.45], [0.99, 7.69, 27.57], [2.45, 6.85, 26.68], [0.99, 0.49, 26.21], [2.45, 1.33, 25.33], [0.99, 6.4, 24.45], [2.45, 0.05, 23.97], [0.99, 7.69, 23.09], [2.45, 6.85, 22.21], [0.99, 0.49, 21.73], [2.45, 1.33, 20.85], [0.99, 6.4, 19.97]], "relaxed_positions_A": [[0.0, 5.33, 7.39], [1.47, 1.19, 8.13], [2.94, 7.73, 8.81], [1.47, 3.56, 8.81], [1.47, 5.91, 9.76], [0.0, 2.86, 10.73], [0.0, 0.4, 11.06], [1.47, 5.8, 12.23], [0.0, 3.91, 13.01], [1.47, 8.15, 13.01], [1.46, 2.03, 13.92], [2.93, 7.44, 14.93], [0.03, 4.95, 15.29], [1.44, 1.87, 16.42], [2.89, -0.01, 17.19], [1.49, 4.22, 17.2], [1.35, 6.58, 18.09], [0.24, 3.71, 19.26], [2.43, 4.33, 33.04], [0.96, 3.49, 32.15], [2.43, 2.66, 31.27], [0.96, 4.77, 30.8], [2.43, 5.61, 29.92], [0.96, 2.21, 29.03], [2.43, 4.33, 28.56], [0.96, 3.49, 27.68], [2.43, 2.66, 26.79], [0.96, 4.77, 26.32], [2.43, 5.62, 25.45], [0.96, 2.25, 24.59], [2.45, 4.37, 24.04], [0.98, 3.49, 23.22], [2.43, 2.62, 22.31], [1.07, 4.74, 21.76], [2.57, 5.64, 21.01], [0.73, 2.05, 19.84], [2.43, 0.09, 33.04], [0.96, 7.73, 32.15], [2.43, 6.89, 31.27], [0.96, 0.54, 30.8], [2.43, 1.37, 29.92], [0.96, 6.45, 29.03], [2.43, 0.09, 28.56], [0.96, 7.73, 27.68], [2.43, 6.89, 26.79], [0.96, 0.54, 26.32], [2.43, 1.39, 25.45], [0.96, 6.48, 24.6], [2.42, 0.13, 24.04], [0.94, 7.72, 23.23], [2.43, 6.87, 22.36], [0.86, 0.44, 21.72], [2.3, 1.36, 21.04], [1.14, 6.45, 19.9]], "largest_force_eV_per_A": 0.063}, "run_times": ["structure search with the learned potential PET-MAD and D3 (54 atoms): 96 s on 16 vCPUs (AMD EPYC).", "r²SCAN+rVV10 relaxation of a slab in our DFT code, 3 runs (18 to 54 atoms): 64 to 716 s each on 16 vCPUs (Intel Xeon).", "r²SCAN+rVV10 single point of a slab in our DFT code, 3 runs (18 to 54 atoms): 26 to 292 s each on 16 vCPUs (AMD EPYC, Intel Xeon)."]}